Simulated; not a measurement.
{"formula": "CaBe2(PO4)2", "space_group": "P2_1/c", "property": "orbital make-up of the electronic states", "method": {"name": "r²SCAN, with Löwdin's projections of the states", "program": "our DFT code", "known_error": "In our tests on 61 crystals, our DFT code and VASP agreed within 0.05 eV on a centre and 1 point on a share nine times in ten, but another choice of orbitals often changes a share by 10 to 60% of itself, and typically moves a centre by 0.1 eV, or by 0.3 for an early metal's d and 0.7 for a metal's p."}, "notes": ["Our DFT code projects the states on free atoms' orbitals, made orthogonal by Löwdin's method, and our own script averages over energy, so counts and shares are approximate.", "A shell's centre is the mean energy of the middle 80% of its filled states, over all its element's atoms, and its marks are the means around their 10% and 90% points. Its count includes its share of the bonds, so a formally empty shell has one too.", "What a shell has below the lowest energy that is counted, as in the 2s bands of N, O and F, is left out, so its count can be short.", "Energies are from the valence-band top, and states are counted down to −12 eV. A shell may have gaps between its marks, so its centre is a mean and needn't be a level. Weight in a distant band can pull a mark far out, and the centre too.", "The shares of the highest filled and the lowest empty state are means over any states that are degenerate with them. Those within 0.3 eV can differ, since a flatter band nearby can outweigh that state.", "The empty d shell of Ca is projected on for the shares, and not for the counts.", "The d shell of Ca is wide enough to take in part of the neighbours' states, so its weight in the filled states can be too high.", "The remaining notes are on the crystal's structure and ground state.", "The gap in r²SCAN is typically 20 to 30% too narrow, by our tests."], "caution": "Some of these results are doubtful; see the notes after them.", "values": {"filled_shells": {"P 3p": {"electrons_per_atom": 1.1, "centre_eV": -5.16, "lower_mark_eV": -6.3, "upper_mark_eV": -2.7}, "O 2p": {"electrons_per_atom": 5.1, "centre_eV": -2.78, "lower_mark_eV": -6.4, "upper_mark_eV": -0.5}}, "shares_within_0.3_eV_of_the_valence_band_top_percent": {"O 2p": 98, "Ca 3d": 1, "the rest": 1}, "shares_within_0.3_eV_of_the_conduction_band_bottom_percent": {"Ca 3d": 9, "O 2p": 3, "P 3p": 1, "the rest": 88}, "shares_of_the_highest_filled_state_percent": {"O 2p": 98, "the rest": 1}, "shares_of_the_lowest_empty_state_percent": {"Ca 3d": 6, "O 2p": 1, "P 3p": 1, "the rest": 92}}, "structure": {"cell": {"a": 7.798, "b": 8.796, "c": 8.296, "beta": 90.42}, "sites": [["Ca", "4e", 0.244, 0.086, 0.3856], ["Be", "4e", 0.0698, 0.0781, 0.7667], ["Be", "4e", 0.4292, 0.6946, 0.4447], ["P", "4e", 0.0609, 0.6974, 0.4412], ["P", "4e", 0.4395, 0.0822, 0.7619], ["O", "4e", 0.0031, 0.0887, 0.1926], ["O", "4e", 0.0569, 0.637, 0.8779], ["O", "4e", 0.0688, 0.1902, 0.92], ["O", "4e", 0.2392, 0.6541, 0.4987], ["O", "4e", 0.2589, 0.079, 0.6838], ["O", "4e", 0.4359, 0.193, 0.9039], ["O", "4e", 0.4364, 0.633, 0.8717], ["O", "4e", 0.4951, 0.0746, 0.188]], "relaxed_in": "r²SCAN", "starting_structure": "a measured one from the Crystallography Open Database"}, "ground_state": {"method": "r²SCAN", "program": "our DFT code", "energy_above_hull_meV_per_atom": 0, "magnetic_order": "none"}, "notes_on_the_results": {"notes": ["The rest of the states lies in shells that aren't named, such as most elements' outer s, or in no orbital, as between the atoms. At the conduction-band bottom it is so large that the named shells are a poor description. Most metals' empty p shells aren't projected on, so their neighbours' counts and shares take in part of that weight."]}, "run_times": {"this_property": ["Our DFT code, r²SCAN single point with density of states, 2 runs (52 atoms, 36 k-points, 7×7×7 k-mesh for the density of states): 1.8 to 1.9 min each on 16 vCPUs (AMD EPYC).", "Of these, the runs added for the analysis of the shells (methods run: r²SCAN) used 29 vCPU-minutes.", "Of these, the runs added for the analysis of the band edges (methods run: r²SCAN) used 30 vCPU-minutes.", "A calculation may also rest on runs that weren't added for it."]}}